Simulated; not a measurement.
{"formula": "P3N3Cl3F3", "space_group": "Cmc2_1", "property": "relaxed structure and formation energy", "method": {"name": "r²SCAN+rVV10", "program": "dft", "known_error": "On crystals of molecules or chains in our tests, it missed measured formation enthalpies by 0.07 eV per atom and volumes by 3% on average. Its competing phases and elements may have used any of our builds. Put on one zero, their energies agreed within 0.13 meV per atom in nine of ten, but about one magnetic run in fifty ended in another state."}, "notes": ["A learned potential took the relaxation's first steps, and DFT finished it. No distortion of lower symmetry was looked for, except any that an order of spins or orbitals brings, so the crystal may be unstable against one.", "The hull is built from a list of measured and predicted phases of these elements, in the same method. Most of those were relaxed by a learned potential and then loosely by DFT, which in a few left the potential's cell as it was.", "The cohesive energy is relative to free atoms, and not to free molecules.", "A label such as P1 counts that element's sites, in the structure's order.", "Our list of phases has no other structure of this formula, so none was compared.", "In a crystal of molecules, the gap in r²SCAN+rVV10 was typically 35 to 45% narrower than by G₀W₀ in our tests."], "structure": {"cell": {"a": 12.408, "b": 9.254, "c": 7.467}, "sites": [["P", "4a", 0, 0.1639, 0], ["P", "8b", 0.1109, 0.3087, 0.2621], ["N", "4a", 0, 0.3639, 0.3408], ["N", "8b", 0.1089, 0.1999, 0.0991], ["Cl", "4a", 0, 0.2442, 0.7529], ["Cl", "8b", 0.2079, 0.4738, 0.2092], ["F", "4a", 0, 0.0005, 0.9563], ["F", "8b", 0.1742, 0.2357, 0.4153]], "relaxed_in": "r²SCAN+rVV10", "before_relaxation": {"source": "a measured one from the Crystallography Open Database", "space_group": "Cmc2_1", "cell": {"a": 12.575, "b": 9.654, "c": 7.751}, "sites": [["P", "4a", 0, 0.1697, 0], ["P", "8b", 0.1084, 0.3076, 0.2515], ["N", "4a", 0, 0.3573, 0.3294], ["N", "8b", 0.1069, 0.2074, 0.0914], ["Cl", "4a", 0, 0.2369, 0.7611], ["Cl", "8b", 0.2009, 0.467, 0.205], ["F", "4a", 0, 0.0131, 0.9651], ["F", "8b", 0.1721, 0.2362, 0.3938]]}}, "values": {"formation_energy_eV_per_atom": -1.348, "energy_above_hull_meV_per_atom": 24, "cohesive_energy_eV_per_atom": 3.98, "band_gap_eV": 5.89, "gap_is_direct": false, "least_direct_gap_eV": 5.99, "density_g_per_cm3": 2.31, "volume_Å3_per_atom": 17.86, "magnetic_order": "none", "dimensions_of_bonding": 0, "is_polar": true, "nearest_neighbours_Å": {"P–F": 1.54, "P–N": 1.58, "P–Cl": 1.99}, "neighbours": {"P1 and P2": "1 F at 1.54 to 1.55 Å, 2 N at 1.58 Å and 1 Cl at 1.99 Å", "N1 and N2": "2 P at 1.58 Å (121° apart)", "Cl1 and Cl2": "1 P at 1.99 Å", "F1 and F2": "1 P at 1.54 to 1.55 Å"}, "lowest_mixture_of_other_formulas": [{"formula": "PNF2", "space_group": "Cmc2_1", "share_of_atoms": 0.5, "formation_energy_eV_per_atom": -1.964, "structure_is_from": "the Materials Project"}, {"formula": "PNCl2", "space_group": "P4_1", "share_of_atoms": 0.5, "formation_energy_eV_per_atom": -0.78, "structure_is_from": "our own calculations"}], "energy_above_that_mixture_meV_per_atom": 24}, "measured": ["Measured at an unlisted temperature: a = 12.575 Å, b = 9.654 Å and c = 7.751 Å (Clare et al., Journal of the Chemical Society. Dalton Transactions, Inorganic Chemistry, page 2071, 1974; COD 4031229). The relaxed volume is 8.9% smaller. In the measured cell, the relaxed fractional coordinates put every atom within 0.18 Å of its measured place."], "notes_on_the_results": {"notes": ["Its volume ends 9% smaller than in the measured structure from which it began. The calculation leaves out thermal and zero-point expansion.", "Through its 2 N, 1 Cl and 1 F, each P shares corners with 2 P (P–N–P 121°).", "The strongest bonds, judged by their lengths, form separate P₃N₃Cl₃F₃ groups, and the shortest contact between those is N–F at 3.08 Å.", "The formation energy is relative to black P (measured enthalpies usually start from red P or else from white P, which lies higher), N₂ molecules, Cl₂ molecules and F₂ molecules.", "The PNCl₂ in the mixture lies 26 meV per atom below a measured form, which is in space group Pnma (COD 1527202).", "No moments survive from a start with parallel spins.", "The band gap is indirect, from the zone-boundary point k = (1, 0, 0) to Γ. The least direct gap lies at Γ. Here k is in the reciprocal axes of the conventional cell."]}, "run_times": {"relaxation_and_ground_state": ["r²SCAN+rVV10 single point (24 atoms, 3×3×3 k-mesh, spin-polarised): 11 s on 16 vCPUs (AMD EPYC).", "r²SCAN+rVV10 relaxation, 2 runs (24 atoms): 11 s (105 k-points, 2 steps) and 21 s (3×3×3 k-mesh, 10 steps) on 16 vCPUs (AMD EPYC).", "r²SCAN+rVV10 single point with band energies, 2 runs (24 atoms, 3×3×3 k-mesh): 8 s (bands at 8 k-points) and 16 s (bands at 57 k-points) on 16 vCPUs (AMD EPYC).", "Together these used 18 vCPU-minutes."]}}